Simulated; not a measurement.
{"formula": "Ti2SnP", "space_group": "R3m", "property": "Bader charges", "method": {"name": "r²SCAN, with Bader's analysis of the density", "program": "our DFT code", "known_error": "In our tests on over 100 crystals, our DFT code's and VASP's mean charges of an element differed by 0.01 e in the median, and by about 0.3 e at most, in perchlorates, where our DFT code's match a calculation with all the electrons."}, "notes": ["Sites are numbered by element in the order of the structure's list, and are given only where an element's atoms differ by 0.05 e or more.", "A Bader charge is not an oxidation state: in a salt it's usually smaller, and in an alloy it also counts how the atoms share the space.", "Our own script averages the atoms' charges, and gives any maximum of the density on a bond between two like atoms of a non-metal or metalloid to those atoms.", "Electrons between the atoms, as in an electride, count as an atom's unless the density has a maximum there.", "The values leave out spin–orbit coupling.", "The remaining notes are on the crystal's structure and ground state.", "r²SCAN puts grey tin, the reference for Sn, about 0.1 eV per atom too far below white tin, the metal (against the real difference in Mehl et al., arXiv:2010.07168). So a metal's formation energy can be about 0.1 eV too high for each Sn atom, as our fit to measured intermetallics also finds, with a wide scatter. That changes its energy above the hull only where elemental Sn is a competing phase."], "structure": {"cell": {"a": 3.428, "c": 21.216}, "sites": [["Ti", "3a", 0, 0, 0], ["Ti", "3a", 0, 0, 0.2049], ["Sn", "3a", 0, 0, 0.4344], ["P", "3a", 0, 0, 0.6028]], "relaxed_in": "r²SCAN", "starting_structure": "a calculated one from the Alexandria database"}, "values": {"mean_charges_e": {"Ti": 1.3, "Sn": -0.86, "P": -1.74}, "charges_of_unlike_sites_e": {"Ti1": 1.33, "Ti2": 1.27}, "mean_basin_volumes_Å3": {"Ti": 11.3, "Sn": 28.2, "P": 21.1}}, "ground_state": {"method": "r²SCAN", "program": "our DFT code", "energy_above_hull_meV_per_atom": 85, "magnetic_order": "none"}, "run_times": {"this_property": ["Our DFT code, r²SCAN single point with Bader charges (4 atoms, 3,200 k-points): 25 s on 4 vCPUs (AMD EPYC)."]}}